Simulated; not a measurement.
{"series": "The ions of Mo(CO)ₙ(PMe3), in the gas", "what_changes": "the number of CO ligands, n", "about": "These values are gathered from the members' own records, and the series may have further members that aren't given here. A pair of members is compared in the methods that have both. The methods disagree on it if two put it in opposite orders, each by more than any stated margin, and it's otherwise too close to tell if one is within that margin. Signs are counted likewise. A percentage is null where the mean size is within the margin. Agreement between methods doesn't show that they're right.", "quantities": [{"quantity": "the vertical ionisation energy, in eV", "methods_and_checks": ["Single points in PySCF, in a triple-zeta basis with diffuse functions (quadruple zeta for CCSD(T)), on ωB97X-D3(BJ) structures, with a shared spin–orbit shift and, unless the value is vertical, zero-point energy. A member may never have been made. The check that follows covers only the members that are marked as within it. On 24 measured vertical ionisation energies of transition metals' compounds (d⁰ and d¹⁰ halides and oxides, metallocenes and two carbonyls), ωB97M-V is off by a mean of 0.22 eV (2.3%), which passes the limit of 5% that was set beforehand, as do its trends."], "members": [{"member": "Mo(PMe3)", "note": "The quintet of Mo(PMe3) lies too close to its septet to be sure of its spin.", "ωB97M-V": 4.93, "PBE0-D3(BJ)": 5.01, "r²SCAN-D4": 5.12, "B2GP-PLYP-D3(BJ)": 4.91, "CCSD(T)": 5.06}, {"member": "Mo(CO)(PMe3)", "note": "In the reference determinant of B2GP-PLYP-D3(BJ), Mo(CO)(PMe3) is a mixture of spins (⟨S²⟩ is 2.21, against 2.00 for a pure triplet), which makes B2GP-PLYP-D3(BJ) less sure.", "ωB97M-V": 5.9, "PBE0-D3(BJ)": 5.98, "r²SCAN-D4": 6.06, "B2GP-PLYP-D3(BJ)": 6.13, "CCSD(T)": 6.13}, {"member": "Mo(CO)2(PMe3)", "ωB97M-V": 6.74, "PBE0-D3(BJ)": 6.84, "r²SCAN-D4": 6.85, "B2GP-PLYP-D3(BJ)": 7.08}, {"member": "Mo(CO)3(PMe3)", "ωB97M-V": 7.21, "PBE0-D3(BJ)": 7.4, "r²SCAN-D4": 7.45, "B2GP-PLYP-D3(BJ)": 7.58}, {"member": "Mo(CO)4(PMe3)", "ωB97M-V": 7.31, "PBE0-D3(BJ)": 7.53, "r²SCAN-D4": 7.63, "B2GP-PLYP-D3(BJ)": 7.7}, {"member": "Mo(CO)5(PMe3)", "ωB97M-V": 7.5, "PBE0-D3(BJ)": 7.75, "r²SCAN-D4": 7.85, "B2GP-PLYP-D3(BJ)": 7.88}], "agreement": {"margin": 0.05, "all methods": {"on_each_member's_sign": {"agree": 6, "disagree": 0}, "on_each_pair's_order": {"agree": 15, "disagree": 0}}, "PBE0-D3(BJ) against ωB97M-V": {"on_each_member's_sign": {"agree": 6, "disagree": 0}, "on_each_pair's_order": {"agree": 15, "disagree": 0}, "mean_difference": 0.153, "mean_absolute_difference_as_percent_of_the_mean_size": 2.3, "mean_absolute_difference_in_changes_between_members_as_percent_of_their_mean_size": 7.7}, "r²SCAN-D4 against ωB97M-V": {"on_each_member's_sign": {"agree": 6, "disagree": 0}, "on_each_pair's_order": {"agree": 15, "disagree": 0}, "mean_difference": 0.228, "mean_absolute_difference_as_percent_of_the_mean_size": 3.5, "mean_absolute_difference_in_changes_between_members_as_percent_of_their_mean_size": 9.9}, "B2GP-PLYP-D3(BJ) against ωB97M-V": {"on_each_member's_sign": {"agree": 6, "disagree": 0}, "on_each_pair's_order": {"agree": 15, "disagree": 0}, "mean_difference": 0.282, "mean_absolute_difference_as_percent_of_the_mean_size": 4.4, "mean_absolute_difference_in_changes_between_members_as_percent_of_their_mean_size": 14.4}, "CCSD(T) against ωB97M-V": {"on_each_member's_sign": {"agree": 2, "disagree": 0}, "on_each_pair's_order": {"agree": 1, "disagree": 0}, "mean_difference": 0.18, "mean_absolute_difference_as_percent_of_the_mean_size": 3.3, "mean_absolute_difference_in_changes_between_members_as_percent_of_their_mean_size": 10.3}}}, {"quantity": "the adiabatic ionisation energy, in eV", "methods_and_checks": ["Single points in PySCF, in a triple-zeta basis with diffuse functions (quadruple zeta for CCSD(T)), on ωB97X-D3(BJ) structures, with a shared spin–orbit shift and, unless the value is vertical, zero-point energy. A member may never have been made. Each ion has the lowest form that any start reached. Other isomers weren't searched for, and may lie lower. The check that follows covers only the members that are marked as within it. On 23 measured adiabatic ionisation energies of transition metals' compounds (small oxides, carbonyls, Cp compounds and three monofluorides), ωB97M-V is off by a mean of 0.22 eV (2.9%), which passes the limit of 5% that was set beforehand, as do its trends."], "members": [{"member": "Mo(PMe3)", "note": "The quintet of Mo(PMe3) lies too close to its septet to be sure of its spin.", "ωB97M-V": 4.87, "PBE0-D3(BJ)": 4.9, "r²SCAN-D4": 4.99, "B2GP-PLYP-D3(BJ)": 4.81, "CCSD(T)": 4.97}, {"member": "Mo(CO)(PMe3)", "note": "CCSD(T) is unsure, since its triples move it by 0.70 eV for this value. In the reference determinant of B2GP-PLYP-D3(BJ), Mo(CO)(PMe3) is a mixture of spins (⟨S²⟩ is 2.21, against 2.00 for a pure triplet), which makes B2GP-PLYP-D3(BJ) less sure.", "ωB97M-V": 5.29, "PBE0-D3(BJ)": 5.52, "r²SCAN-D4": 5.71, "B2GP-PLYP-D3(BJ)": 5.67, "CCSD(T)": 5.53}, {"member": "Mo(CO)2(PMe3)", "ωB97M-V": 6.34, "PBE0-D3(BJ)": 6.52, "r²SCAN-D4": 6.6, "B2GP-PLYP-D3(BJ)": 6.79}, {"member": "Mo(CO)3(PMe3)", "ωB97M-V": 6.79, "PBE0-D3(BJ)": 7.02, "r²SCAN-D4": 7.11, "B2GP-PLYP-D3(BJ)": 7.22}, {"member": "Mo(CO)4(PMe3)", "note": "ωB97M-V lies 0.30 eV outside the other functionals' range for this value, so the main value is unsure. In smaller compounds of transition metals where it did so, CCSD(T) usually lay towards the others.", "ωB97M-V": 6.96, "PBE0-D3(BJ)": 7.26, "r²SCAN-D4": 7.4, "B2GP-PLYP-D3(BJ)": 7.46}, {"member": "Mo(CO)5(PMe3)", "note": "ωB97M-V lies 0.36 eV outside the other functionals' range for this value, so the main value is unsure. In smaller compounds of transition metals where it did so, CCSD(T) usually lay towards the others.", "ωB97M-V": 7.12, "PBE0-D3(BJ)": 7.47, "r²SCAN-D4": 7.61, "B2GP-PLYP-D3(BJ)": 7.63}], "agreement": {"margin": 0.05, "all methods": {"on_each_member's_sign": {"agree": 6, "disagree": 0}, "on_each_pair's_order": {"agree": 15, "disagree": 0}}, "PBE0-D3(BJ) against ωB97M-V": {"on_each_member's_sign": {"agree": 6, "disagree": 0}, "on_each_pair's_order": {"agree": 15, "disagree": 0}, "mean_difference": 0.22, "mean_absolute_difference_as_percent_of_the_mean_size": 3.5, "mean_absolute_difference_in_changes_between_members_as_percent_of_their_mean_size": 11.7}, "r²SCAN-D4 against ωB97M-V": {"on_each_member's_sign": {"agree": 6, "disagree": 0}, "on_each_pair's_order": {"agree": 15, "disagree": 0}, "mean_difference": 0.342, "mean_absolute_difference_as_percent_of_the_mean_size": 5.5, "mean_absolute_difference_in_changes_between_members_as_percent_of_their_mean_size": 14.9}, "B2GP-PLYP-D3(BJ) against ωB97M-V": {"on_each_member's_sign": {"agree": 6, "disagree": 0}, "on_each_pair's_order": {"agree": 15, "disagree": 0}, "mean_difference": 0.368, "mean_absolute_difference_as_percent_of_the_mean_size": 6.2, "mean_absolute_difference_in_changes_between_members_as_percent_of_their_mean_size": 19.3}, "CCSD(T) against ωB97M-V": {"on_each_member's_sign": {"agree": 2, "disagree": 0}, "on_each_pair's_order": {"agree": 1, "disagree": 0}, "mean_difference": 0.17, "mean_absolute_difference_as_percent_of_the_mean_size": 3.3, "mean_absolute_difference_in_changes_between_members_as_percent_of_their_mean_size": 33.3}}}, {"quantity": "the adiabatic electron affinity, in eV", "methods_and_checks": ["Single points in PySCF, in a triple-zeta basis with diffuse functions (quadruple zeta for CCSD(T)), on ωB97X-D3(BJ) structures, with a shared spin–orbit shift and, unless the value is vertical, zero-point energy. A member may never have been made. Each ion has the lowest form that any start reached. Other isomers weren't searched for, and may lie lower. The check that follows covers only the members that are marked as within it. On 36 measured adiabatic electron affinities of transition metals' compounds (mostly oxides and carbonyls, with only two halides), ωB97M-V is off by a mean of 0.20 eV (9.8%), which passes the limit of 12% that was set beforehand, as do its trends."], "members": [{"member": "Mo(PMe3)", "note": "Mo(PMe3)⁻ has 1 stretched or broken Mo–P bond (5.03 Å). Without the long bond, its pieces are Mo (Hirshfeld charge -0.84) and C3H9P (Hirshfeld charge -0.16). So this value isn't comparable with an intact ion's. The quintet of Mo(PMe3) lies too close to its septet to be sure of its spin.", "ωB97M-V": 0.44, "PBE0-D3(BJ)": 0.1, "r²SCAN-D4": 0.08, "B2GP-PLYP-D3(BJ)": 0.24, "CCSD(T)": 0.47}, {"member": "Mo(CO)(PMe3)", "note": "In the reference determinant of B2GP-PLYP-D3(BJ), Mo(CO)(PMe3) is a mixture of spins (⟨S²⟩ is 2.21, against 2.00 for a pure triplet), which makes B2GP-PLYP-D3(BJ) less sure. The quartet of Mo(CO)(PMe3)⁻ lies too close to its doublet to be sure of its spin. Its own record has more doubts.", "ωB97M-V": 0.53, "PBE0-D3(BJ)": 0.55, "r²SCAN-D4": 0.62, "B2GP-PLYP-D3(BJ)": 0.61, "CCSD(T)": 0.77}, {"member": "Mo(CO)2(PMe3)", "ωB97M-V": 0.69, "PBE0-D3(BJ)": 0.84, "r²SCAN-D4": 0.91, "B2GP-PLYP-D3(BJ)": 0.9}, {"member": "Mo(CO)3(PMe3)", "ωB97M-V": 0.88, "PBE0-D3(BJ)": 1.03, "r²SCAN-D4": 1.15, "B2GP-PLYP-D3(BJ)": 1.09}, {"member": "Mo(CO)4(PMe3)", "ωB97M-V": 1.26, "PBE0-D3(BJ)": 1.42, "r²SCAN-D4": 1.55, "B2GP-PLYP-D3(BJ)": 1.41}, {"member": "Mo(CO)5(PMe3)", "note": "Mo(CO)5(PMe3)⁻ has 1 stretched or broken Mo–P bond (4.85 Å). Without the long bond, its pieces are C5MoO5 (Hirshfeld charge -0.92) and C3H9P (Hirshfeld charge -0.08). So this value isn't comparable with an intact ion's.", "ωB97M-V": 0.09, "PBE0-D3(BJ)": 0.22, "r²SCAN-D4": 0.42, "B2GP-PLYP-D3(BJ)": -0.02}], "agreement": {"margin": 0.05, "all methods": {"on_each_member's_sign": {"agree": 5, "disagree": 0, "too_close_to_tell": 1}, "on_each_pair's_order": {"agree": 14, "disagree": 1}}, "PBE0-D3(BJ) against ωB97M-V": {"on_each_member's_sign": {"agree": 6, "disagree": 0}, "on_each_pair's_order": {"agree": 14, "disagree": 1}, "mean_difference": 0.045, "mean_absolute_difference_as_percent_of_the_mean_size": 24.4, "mean_absolute_difference_in_changes_between_members_as_percent_of_their_mean_size": 39.7}, "r²SCAN-D4 against ωB97M-V": {"on_each_member's_sign": {"agree": 6, "disagree": 0}, "on_each_pair's_order": {"agree": 14, "disagree": 1}, "mean_difference": 0.14, "mean_absolute_difference_as_percent_of_the_mean_size": 40.1, "mean_absolute_difference_in_changes_between_members_as_percent_of_their_mean_size": 55.9}, "B2GP-PLYP-D3(BJ) against ωB97M-V": {"on_each_member's_sign": {"agree": 5, "disagree": 0, "too_close_to_tell": 1}, "on_each_pair's_order": {"agree": 15, "disagree": 0}, "mean_difference": 0.0567, "mean_absolute_difference_as_percent_of_the_mean_size": 24.7, "mean_absolute_difference_in_changes_between_members_as_percent_of_their_mean_size": 42.0}, "CCSD(T) against ωB97M-V": {"on_each_member's_sign": {"agree": 2, "disagree": 0}, "on_each_pair's_order": {"agree": 1, "disagree": 0}, "mean_difference": 0.135, "mean_absolute_difference_as_percent_of_the_mean_size": 27.8, "mean_absolute_difference_in_changes_between_members_as_percent_of_their_mean_size": 233.3}}}, {"quantity": "the peak of the total cross section for ionisation by electrons, in Å²", "methods_and_checks": ["The binary-encounter-Bethe (BEB) model, on PySCF's Hartree–Fock orbitals with its threshold moved to DFT's ionisation energy, or on G₀W₀'s levels from ωB97X-D3(BJ). Both have core potentials beyond Ne. On 1 measured peak cross section of a transition metal's compound, BEB on Hartree–Fock's levels is off by 0.30 Å² (2.0%), but that is too few to judge."], "members": [{"member": "Mo(PMe3)", "note": "The quintet of Mo(PMe3) lies too close to its septet to be sure of its spin.", "BEB on Hartree–Fock's levels": 19.0, "BEB on G₀W₀'s levels": 22.0}, {"member": "Mo(CO)(PMe3)", "note": "In the reference determinant of B2GP-PLYP-D3(BJ), Mo(CO)(PMe3) is a mixture of spins (⟨S²⟩ is 2.21, against 2.00 for a pure triplet), which makes B2GP-PLYP-D3(BJ) less sure.", "BEB on Hartree–Fock's levels": 22.1, "BEB on G₀W₀'s levels": 26.5}, {"member": "Mo(CO)2(PMe3)", "BEB on Hartree–Fock's levels": 24.9, "BEB on G₀W₀'s levels": 28.4}, {"member": "Mo(CO)3(PMe3)", "BEB on Hartree–Fock's levels": 25.7, "BEB on G₀W₀'s levels": 30.0}, {"member": "Mo(CO)4(PMe3)", "BEB on Hartree–Fock's levels": 27.9, "BEB on G₀W₀'s levels": 32.4}, {"member": "Mo(CO)5(PMe3)", "BEB on Hartree–Fock's levels": 29.8, "BEB on G₀W₀'s levels": 34.8}], "agreement": {"BEB on G₀W₀'s levels against BEB on Hartree–Fock's levels": {"on_each_member's_sign": {"agree": 6, "disagree": 0}, "on_each_pair's_order": {"agree": 15, "disagree": 0}, "mean_difference": 4.12, "mean_absolute_difference_as_percent_of_the_mean_size": 16.5, "mean_absolute_difference_in_changes_between_members_as_percent_of_their_mean_size": 18.1}}}, {"quantity": "the mean static electronic polarisability, in Å³", "methods_and_checks": ["ωB97M-V without its VV10 term, in PySCF, with all electrons in x2c-TZVPPall and diffuse functions. The polarisability is the electronic part alone, from the dipole in small static fields. The check that follows covers only the members that are marked as within it. On 16 measured polarisabilities (of hydrides, halides, three metallocenes and OsO4), ωB97M-V is off by a mean of 0.31 Å³ (3.6%), which passes the limit of 6% that was set beforehand, as do its trends."], "members": [{"member": "Mo(PMe3)", "note": "The quintet of Mo(PMe3) lies too close to its septet to be sure of its spin.", "ωB97M-V": 25.1}, {"member": "Mo(CO)(PMe3)", "note": "In the reference determinant of B2GP-PLYP-D3(BJ), Mo(CO)(PMe3) is a mixture of spins (⟨S²⟩ is 2.21, against 2.00 for a pure triplet), which makes B2GP-PLYP-D3(BJ) less sure.", "ωB97M-V": 21.1}, {"member": "Mo(CO)2(PMe3)", "ωB97M-V": 20.4}, {"member": "Mo(CO)3(PMe3)", "ωB97M-V": 23.4}, {"member": "Mo(CO)4(PMe3)", "ωB97M-V": 25.8}, {"member": "Mo(CO)5(PMe3)", "ωB97M-V": 27.7}]}]}